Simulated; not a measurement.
{"formula": "La5P4Te", "space_group": "Immm", "property": "optical response and colour of a metal", "method": {"name": "r²SCAN+rVV10", "program": "dft", "known_error": "In our tests on 21 metals, its reflectance near 633 nm missed the measured one by 4 percentage points in the median, but by 19 to 28 in copper, TiN and AuAl₂, and in an earlier test by 38 in VN."}, "notes": ["The spectrum is that of independent particles, without local fields or spin–orbit coupling. The free electrons' damping isn't calculated, but taken as 0.1 eV. The transitions between bands are smeared by 0.1 eV, and their lifetimes, which would smooth peaks and dips, are left out.", "A reflectance is a flat surface's at normal incidence, and the colour is that of its mirror reflection in daylight. They and ε are means over polarisations. The film is free-standing and has that mean ε, and the sunlight is AM1.5G. The sphere is far smaller than the wavelength, and a value for a range is a mean over photon energy.", "r²SCAN+rVV10 misplaces the f levels of La, so the transitions from or to them are unreliable.", "The lowest plasmon is taken as the first energy at which ε₁ rises through zero with an ε₂ under 2, or under 5 if that zero is sharp. The strongest peak of energy loss can lie far higher."], "values": {"unscreened_plasma_energy_of_free_electrons_eV": 2.8, "least_unscreened_plasma_energy_over_polarisations_eV": 2.36, "polarisation_of_plasmon_and_onset": "along b", "lowest_plasmon_eV": 0.95, "interband_onset_eV": 1.44, "width_of_clear_window_above_plasmon_eV": 0.49, "reflectance_percent": {"450 nm": 30, "550 nm": 32, "633 nm": 32, "650 nm": 32}, "permittivity_at_633_nm": {"ε1": 9.9, "ε2": 6.7}, "interband_ε2": {"0.5 eV": 5.6, "0.75 eV": 1.3, "1 eV": 0.5, "1.25 eV": 0.34, "1.5 eV": 1.9, "2 eV": 6.9, "3 eV": 7.7, "5 eV": 7.5}, "colour_CIELAB": {"L*": 63, "a*": 1, "b*": 1, "C*": 2}, "sunlight_absorbed_by_an_opaque_piece_percent": 67, "daylight_through_a_10_nm_film_percent": 48, "width_of_hyperbolic_range_eV": 0.0, "absorption_of_a_small_sphere_in_water_um2_per_um3": {"400 to 700 nm": 9.5, "700 to 1350 nm": 3.1}, "mean_interband_ε2_from_800_to_2500_nm": 1.3}, "structure": {"cell": {"a": 4.307, "b": 6.152, "c": 21.736}, "sites": [["La", "2a", 0, 0, 0], ["La", "4i", 0, 0, 0.1987], ["La", "4i", 0, 0, 0.3883], ["P", "4j", 0.5, 0, 0.0996], ["P", "4j", 0.5, 0, 0.2971], ["Te", "2d", 0.5, 0, 0.5]], "relaxed_in": "r²SCAN+rVV10", "starting_structure": "a calculated one from the Alexandria database"}, "ground_state": {"method": "r²SCAN+rVV10", "program": "dft", "energy_above_hull_meV_per_atom": 20, "magnetic_order": "none"}, "notes_on_the_results": {"notes": ["The free electrons' plasma energy is 2.80 eV (2.9 along a, 3.1 along b and 2.4 along c). The plasmon is given for light polarised along b, where the crystal conducts best. With the transitions between bands, the lowest plasmon lies at 0.95 eV, where that polarisation's ε₁ rises through zero and ε₂, with the free electrons' part, is 1.2. By axis, the lowest plasmons are: 0.96 eV along a, 0.95 eV along b and 0.96 eV along c.", "Up to 8 eV, the mean ε₂ of the transitions between bands has local peaks of 10 at 4.2 eV and 9.4 at 6.4 eV. For light polarised along b, the ε₂ of the transitions between bands first reaches 1 at 1.44 eV. It stays under 1 from the plasmon up to 1.44 eV, which is a clear window of 0.49 eV.", "Between 0.5 and 5 eV, a small sphere of it in water absorbs with its most prominent peak at 0.84 eV, where its cross-section for each volume is 43 μm² per μm³ and ε is −3.2 + 1.7i for the polarisation that absorbs most. The sphere's plasmon needs ε₁ near −3.5 and a small ε₂."]}, "run_times": {"this_property": ["r²SCAN+rVV10 single point with independent-particle optics (10 atoms, 240 k-points, 120-point k-mesh for the optics, 186 bands, k·p interpolation between the k-points): 46 s on 16 vCPUs (AMD EPYC)."]}}